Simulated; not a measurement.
{"formula": "Rb2SnI2Br4", "space_group": "I4/m", "property": "relaxed structure and formation energy", "method": {"name": "r²SCAN+rVV10", "program": "dft"}, "notes": ["A learned potential took the relaxation's first steps, and DFT finished it. No distortion of lower symmetry was looked for, except any that an order of spins or orbitals brings, so the crystal may be unstable against one.", "The values with spin–orbit coupling rest on a further run, with no atom moved. All the others leave it out.", "The hull is built from a list of measured and predicted phases of these elements, in the same method. Most of those were relaxed by a learned potential and then loosely by DFT, which in a few left the potential's cell as it was.", "The formation energy is relative to bcc Rb, grey Sn, solid I₂ and solid Br₂.", "Our list of phases has no other structure of this formula, so none was compared.", "The gap of a halide in r²SCAN+rVV10 is typically 25 to 35% too narrow, by our tests.", "With spin–orbit coupling a gap in r²SCAN+rVV10 is usually too narrow, so it needn't be nearer the real one than the gap without."], "values": {"formation_energy_eV_per_atom": -1.263, "energy_above_hull_meV_per_atom": 9, "cohesive_energy_eV_per_atom": 2.81, "band_gap_eV": 1.29, "gap_is_direct": true, "least_direct_gap_eV": 1.29, "density_g_per_cm3": 4.41, "volume_Å3_per_atom": 36.15, "magnetic_order": "none", "formation_energy_with_spin_orbit_eV_per_atom": -1.257, "band_gap_with_spin_orbit_eV": 1.13, "least_direct_gap_with_spin_orbit_eV": 1.13, "dimensions_of_bonding": 3, "is_polar": false, "nearest_neighbours_Å": {"Sn–Br": 2.63, "Sn–I": 2.85, "Rb–Br": 3.6}, "neighbours": {"Rb": "8 Br (4 at 3.60 and 4 at 4.23 Å) and 4 I at 3.79 Å [distorted RbBr₈I₄ cuboctahedron]", "Sn": "4 Br at 2.63 Å and 2 I at 2.85 Å [SnBr₄I₂ octahedron]", "I": "1 Sn at 2.85 Å and 4 Rb at 3.79 Å", "Br": "1 Sn at 2.63 Å and 4 Rb (2 at 3.60 and 2 at 4.23 Å)"}, "lowest_mixture_of_other_formulas": [{"formula": "Rb2SnBr6", "space_group": "Fm-3m", "share_of_atoms": 0.667, "formation_energy_eV_per_atom": -1.399, "structure_is_from": "the Materials Project"}, {"formula": "Rb2SnI6", "space_group": "P2_1/c", "share_of_atoms": 0.333, "formation_energy_eV_per_atom": -1.016, "structure_is_from": "Alexandria"}], "energy_above_that_mixture_meV_per_atom": 9}, "structure": {"cell": {"a": 7.578, "c": 11.332}, "sites": [["Rb", "4d", 0, 0.5, 0.25], ["Sn", "2a", 0, 0, 0], ["I", "4e", 0, 0, 0.2514], ["Br", "8h", 0.1983, 0.2853, 0]], "relaxed_in": "r²SCAN+rVV10", "before_relaxation": {"source": "a calculated one, made by putting other elements into a structure from the Materials Project or the Crystallography Open Database and relaxing it with the learned potential PET-OMat", "space_group": "I4/m", "cell": {"a": 7.982, "c": 11.488}, "sites": [["Rb", "4d", 0, 0.5, 0.25], ["Sn", "2a", 0, 0, 0], ["I", "4e", 0, 0, 0.2504], ["Br", "8h", 0.1808, 0.2815, 0]]}}, "notes_on_the_results": {"notes": ["No moments survive from a start with parallel spins.", "The band gap is direct, at Γ."], "on_the_method": {"known_error": "On compounds with a large volume per atom in our tests, it missed measured formation enthalpies by 0.06 eV per atom and volumes by 1.7% on average. Its competing phases and elements may have used any of our builds. Put on one zero, their energies agreed within 0.13 meV per atom in nine of ten, but about one magnetic run in fifty ended in another state."}}, "run_times": {"relaxation_and_ground_state": ["The learned potential PET-MAD, first guess at the structure, which DFT may not use (9 atoms): 9 s on 4 vCPUs (Intel Xeon).", "r²SCAN+rVV10 single point, 2 runs (9 atoms, 3×3×3 k-mesh): 10 s and 13 s (spin-polarised) on 4 vCPUs (Intel Xeon).", "r²SCAN+rVV10 relaxation (9 atoms, 3×3×3 k-mesh, 7 steps): 23 s on 4 vCPUs (Intel Xeon).", "r²SCAN+rVV10 relaxation (9 atoms, 5×5×5 k-mesh, 2 steps): 4 s on 16 vCPUs (Intel Xeon).", "r²SCAN+rVV10 single point with band energies (9 atoms, 3×3×3 k-mesh, bands at 53 k-points): 6 s on 16 vCPUs (Intel Xeon).", "r²SCAN+rVV10 single point with band energies (9 atoms, 3×3×3 k-mesh, bands at 3 k-points): 10 s on 4 vCPUs (Intel Xeon).", "r²SCAN+rVV10+SOC single point with band energies, 2 runs (9 atoms, 3×3×3 k-mesh): 7 s (bands at 8 k-points) and 7 s (with a search for the band edges over many further k-points) on 16 vCPUs (Intel Xeon).", "Together these used 11 vCPU-minutes."]}}